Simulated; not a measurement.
{"formula": "Ca2AgSn5", "space_group": "I-42m", "property": "orbital make-up of the electronic states", "method": {"name": "r²SCAN, with Löwdin's projections of the states", "program": "our DFT code", "known_error": "In our tests on 61 crystals, our DFT code and VASP agreed within 0.05 eV on a centre and 1 point on a share nine times in ten, but another choice of orbitals often changes a share by 10 to 60% of itself, and typically moves a centre by 0.1 eV, or by 0.3 for an early metal's d and 0.7 for a metal's p."}, "notes": ["Our DFT code projects the states on free atoms' orbitals, made orthogonal by Löwdin's method, and our own script averages over energy, so counts and shares are approximate.", "A shell's centre is the mean energy of the middle 80% of its filled states, over all its element's atoms, and its marks are the means around their 10% and 90% points. Its count includes its share of the bonds, so a formally empty shell has one too.", "Energies are from the Fermi level, and states are counted down to −12 eV, or −17 for Sn 5s and Sn 5p. A shell may have gaps between its marks, so its centre is a mean and needn't be a level. Weight in a distant band can pull a mark far out, and the centre too.", "Densities of states are of both spins, and are converged to about 5%, except beside narrow peaks and in dips. Those at the Fermi level are averaged over about 0.1 eV, so beside a steep edge they take in its tail.", "The rest of the states lies in shells that aren't named, such as most elements' outer s, or in no orbital, as between the atoms. Most metals' empty p shells aren't projected on, so their neighbours' counts and shares take in part of that weight.", "The empty d shell of Ca is projected on for the shares, and not for the counts.", "The d shell of Ca is wide enough to take in part of the neighbours' states, so its weight at the Fermi level can be too high.", "These states are calculated without spin–orbit coupling, which would split Sn 5p.", "The remaining notes are on the crystal's structure and ground state.", "r²SCAN puts grey tin, the reference for Sn, about 0.1 eV per atom too far below white tin, the metal (against the real difference in Mehl et al., arXiv:2010.07168). So a metal's formation energy can be about 0.1 eV too high for each Sn atom, as our fit to measured intermetallics also finds, with a wide scatter. That changes its energy above the hull only where elemental Sn is a competing phase."], "values": {"filled_shells": {"Ag 4d": {"electrons_per_atom": 9.8, "centre_eV": -4.99, "lower_mark_eV": -5.5, "upper_mark_eV": -4.3}, "Sn 5s": {"electrons_per_atom": 1.7, "centre_eV": -7.09, "lower_mark_eV": -9.8, "upper_mark_eV": -2.4}, "Sn 5p": {"electrons_per_atom": 2.9, "centre_eV": -2.74, "lower_mark_eV": -7.0, "upper_mark_eV": -0.7}}, "states_at_the_fermi_level_per_eV_per_atom": 0.45, "mean_states_per_eV_per_atom_in_ranges_from_the_fermi_level": {"−1.5 to 0 eV": 0.43, "−0.3 to 0 eV": 0.32, "0 to 0.3 eV": 0.49, "0 to 1.5 eV": 0.47}, "shares_at_the_fermi_level_percent": {"Sn 5p": 60, "Ca 3d": 21, "Sn 5s": 9, "Ag 4d": 1, "the rest": 8}, "states_at_the_fermi_level_per_eV_per_atom_of_its_element": {"Ca 3d": 0.37, "Ag 4d": 0.051, "Sn 5s": 0.067, "Sn 5p": 0.43}}, "structure": {"cell": {"a": 6.849, "c": 8.907}, "sites": [["Ca", "4c", 0, 0.5, 0], ["Ag", "2a", 0, 0, 0], ["Sn", "2b", 0, 0, 0.5], ["Sn", "8i", 0.1989, 0.1989, 0.2448]], "relaxed_in": "r²SCAN", "starting_structure": "a calculated one from the Alexandria database"}, "ground_state": {"method": "r²SCAN", "program": "our DFT code", "energy_above_hull_meV_per_atom": 87, "magnetic_order": "none"}, "notes_on_the_results": {"notes": ["Within 1.5 eV of the Fermi level the density of states, per eV and atom and averaged over about 0.1 eV, is highest (0.63) at −1.25 eV. Within 1.5 eV of the Fermi level it is lowest (0.28) at −0.25 eV.", "The remaining notes are on the crystal's structure and ground state.", "The crystal's relaxation began in space group Fmm2 with 8 atoms in the primitive cell, and ended within 0.03 Å of the higher symmetry of space group I-42m."]}, "run_times": {"this_property": ["Our DFT code, r²SCAN single point with density of states, 2 runs (8 atoms, 8×8×8 k-mesh, 14×14×14 k-mesh for the density of states): 41 s to 1.9 min each on 16 vCPUs.", "Of these, the runs added for the analysis of the shells (methods run: r²SCAN) used 11 vCPU-minutes.", "Of these, the runs added for the analysis of the Fermi level (methods run: r²SCAN) used 31 vCPU-minutes.", "A calculation may also rest on runs that weren't added for it."]}}